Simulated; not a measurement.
{"series": "The ions of WClₙ(NH2), in the gas", "what_changes": "the number of Cl ligands, n", "about": "These values are gathered from the members' own records, and the series may have further members that aren't given here. A pair of members is compared in the methods that have both. The methods disagree on it if two put it in opposite orders, each by more than any stated margin, and it's otherwise too close to tell if one is within that margin. Signs are counted likewise. A percentage is null where the mean size is within the margin. Agreement between methods doesn't show that they're right.", "quantities": [{"quantity": "the vertical ionisation energy, in eV", "methods_and_checks": ["Single points in PySCF, in a triple-zeta basis with diffuse functions (quadruple zeta for CCSD(T)), on ωB97X-D3(BJ) structures, with a shared spin–orbit shift and, unless the value is vertical, zero-point energy. A member may never have been made. The check that follows covers only the members that are marked as within it. On 24 measured vertical ionisation energies of transition metals' compounds (d⁰ and d¹⁰ halides and oxides, metallocenes and two carbonyls), ωB97M-V is off by a mean of 0.22 eV (2.3%), which passes the limit of 5% that was set beforehand, as do its trends."], "members": [{"member": "W(NH2)", "note": "The methods disagree on the spin of W(NH2): the sextet is lower in PBE0-D3(BJ) and r²SCAN-D4, by up to 0.19 eV. The relaxed W(NH2) is taken as the quartet in every method.", "ωB97M-V": 6.98, "PBE0-D3(BJ)": 6.61, "r²SCAN-D4": 6.49, "B2GP-PLYP-D3(BJ)": 6.83, "CCSD(T)": 6.9}, {"member": "WCl(NH2)", "note": "The triplet of WCl(NH2) lies too close to its quintet to be sure of its spin.", "ωB97M-V": 7.85, "PBE0-D3(BJ)": 7.88, "r²SCAN-D4": 7.77, "B2GP-PLYP-D3(BJ)": 7.78, "CCSD(T)": 7.83}, {"member": "WCl2(NH2)", "ωB97M-V": 8.03, "PBE0-D3(BJ)": 7.98, "r²SCAN-D4": 7.81, "B2GP-PLYP-D3(BJ)": 7.87, "CCSD(T)": 7.95}, {"member": "WCl3(NH2)", "ωB97M-V": 7.88, "PBE0-D3(BJ)": 7.73, "r²SCAN-D4": 7.55, "B2GP-PLYP-D3(BJ)": 7.56, "CCSD(T)": 7.67}, {"member": "WCl4(NH2)", "ωB97M-V": 8.73, "PBE0-D3(BJ)": 8.47, "r²SCAN-D4": 8.22, "B2GP-PLYP-D3(BJ)": 8.29, "CCSD(T)": 8.47}, {"member": "WCl5(NH2)", "ωB97M-V": 10.49, "PBE0-D3(BJ)": 10.06, "r²SCAN-D4": 9.78, "B2GP-PLYP-D3(BJ)": 10.34, "CCSD(T)": 10.39}], "agreement": {"margin": 0.05, "all methods": {"on_each_member's_sign": {"agree": 6, "disagree": 0}, "on_each_pair's_order": {"agree": 13, "disagree": 0, "too_close_to_tell": 2}}, "PBE0-D3(BJ) against ωB97M-V": {"on_each_member's_sign": {"agree": 6, "disagree": 0}, "on_each_pair's_order": {"agree": 14, "disagree": 0, "too_close_to_tell": 1}, "mean_difference": -0.205, "mean_absolute_difference_as_percent_of_the_mean_size": 2.6, "mean_absolute_difference_in_changes_between_members_as_percent_of_their_mean_size": 16.6}, "r²SCAN-D4 against ωB97M-V": {"on_each_member's_sign": {"agree": 6, "disagree": 0}, "on_each_pair's_order": {"agree": 13, "disagree": 0, "too_close_to_tell": 2}, "mean_difference": -0.39, "mean_absolute_difference_as_percent_of_the_mean_size": 4.7, "mean_absolute_difference_in_changes_between_members_as_percent_of_their_mean_size": 20.6}, "B2GP-PLYP-D3(BJ) against ωB97M-V": {"on_each_member's_sign": {"agree": 6, "disagree": 0}, "on_each_pair's_order": {"agree": 14, "disagree": 0, "too_close_to_tell": 1}, "mean_difference": -0.215, "mean_absolute_difference_as_percent_of_the_mean_size": 2.6, "mean_absolute_difference_in_changes_between_members_as_percent_of_their_mean_size": 11.7}, "CCSD(T) against ωB97M-V": {"on_each_member's_sign": {"agree": 6, "disagree": 0}, "on_each_pair's_order": {"agree": 14, "disagree": 0, "too_close_to_tell": 1}, "mean_difference": -0.125, "mean_absolute_difference_as_percent_of_the_mean_size": 1.5, "mean_absolute_difference_in_changes_between_members_as_percent_of_their_mean_size": 7.9}}}, {"quantity": "the adiabatic ionisation energy, in eV", "methods_and_checks": ["Single points in PySCF, in a triple-zeta basis with diffuse functions (quadruple zeta for CCSD(T)), on ωB97X-D3(BJ) structures, with a shared spin–orbit shift and, unless the value is vertical, zero-point energy. A member may never have been made. Each ion has the lowest form that any start reached. Other isomers weren't searched for, and may lie lower. The check that follows covers only the members that are marked as within it. On 23 measured adiabatic ionisation energies of transition metals' compounds (small oxides, carbonyls, Cp compounds and three monofluorides), ωB97M-V is off by a mean of 0.22 eV (2.9%), which passes the limit of 5% that was set beforehand, as do its trends."], "members": [{"member": "W(NH2)", "note": "The methods disagree on the spin of W(NH2): the sextet is lower in PBE0-D3(BJ) and r²SCAN-D4, by up to 0.19 eV. The relaxed W(NH2) is taken as the quartet in every method.", "ωB97M-V": 6.98, "PBE0-D3(BJ)": 6.6, "r²SCAN-D4": 6.48, "B2GP-PLYP-D3(BJ)": 6.83, "CCSD(T)": 6.9}, {"member": "WCl(NH2)", "note": "The triplet of WCl(NH2) lies too close to its quintet to be sure of its spin.", "ωB97M-V": 7.28, "PBE0-D3(BJ)": 7.28, "r²SCAN-D4": 7.2, "B2GP-PLYP-D3(BJ)": 7.22, "CCSD(T)": 7.32}, {"member": "WCl2(NH2)", "note": "The singlet of WCl2(NH2)⁺ lies too close to its triplet to be sure of its spin.", "ωB97M-V": 7.7, "PBE0-D3(BJ)": 7.65, "r²SCAN-D4": 7.51, "B2GP-PLYP-D3(BJ)": 7.58, "CCSD(T)": 7.69}, {"member": "WCl3(NH2)", "ωB97M-V": 7.47, "PBE0-D3(BJ)": 7.3, "r²SCAN-D4": 7.17, "B2GP-PLYP-D3(BJ)": 7.22, "CCSD(T)": 7.36}, {"member": "WCl4(NH2)", "ωB97M-V": 8.53, "PBE0-D3(BJ)": 8.28, "r²SCAN-D4": 8.08, "B2GP-PLYP-D3(BJ)": 8.15, "CCSD(T)": 8.33}, {"member": "WCl5(NH2)", "ωB97M-V": 9.47, "PBE0-D3(BJ)": 9.3, "r²SCAN-D4": 9.2, "B2GP-PLYP-D3(BJ)": 9.39, "CCSD(T)": 9.51}], "agreement": {"margin": 0.05, "all methods": {"on_each_member's_sign": {"agree": 6, "disagree": 0}, "on_each_pair's_order": {"agree": 14, "disagree": 0, "too_close_to_tell": 1}}, "PBE0-D3(BJ) against ωB97M-V": {"on_each_member's_sign": {"agree": 6, "disagree": 0}, "on_each_pair's_order": {"agree": 14, "disagree": 0, "too_close_to_tell": 1}, "mean_difference": -0.17, "mean_absolute_difference_as_percent_of_the_mean_size": 2.2, "mean_absolute_difference_in_changes_between_members_as_percent_of_their_mean_size": 15.2}, "r²SCAN-D4 against ωB97M-V": {"on_each_member's_sign": {"agree": 6, "disagree": 0}, "on_each_pair's_order": {"agree": 14, "disagree": 0, "too_close_to_tell": 1}, "mean_difference": -0.298, "mean_absolute_difference_as_percent_of_the_mean_size": 3.8, "mean_absolute_difference_in_changes_between_members_as_percent_of_their_mean_size": 17.7}, "B2GP-PLYP-D3(BJ) against ωB97M-V": {"on_each_member's_sign": {"agree": 6, "disagree": 0}, "on_each_pair's_order": {"agree": 14, "disagree": 0, "too_close_to_tell": 1}, "mean_difference": -0.173, "mean_absolute_difference_as_percent_of_the_mean_size": 2.2, "mean_absolute_difference_in_changes_between_members_as_percent_of_their_mean_size": 13.0}, "CCSD(T) against ωB97M-V": {"on_each_member's_sign": {"agree": 6, "disagree": 0}, "on_each_pair's_order": {"agree": 14, "disagree": 0, "too_close_to_tell": 1}, "mean_difference": -0.0533, "mean_absolute_difference_as_percent_of_the_mean_size": 1.0, "mean_absolute_difference_in_changes_between_members_as_percent_of_their_mean_size": 10.5}}}, {"quantity": "the adiabatic electron affinity, in eV", "methods_and_checks": ["Single points in PySCF, in a triple-zeta basis with diffuse functions (quadruple zeta for CCSD(T)), on ωB97X-D3(BJ) structures, with a shared spin–orbit shift and, unless the value is vertical, zero-point energy. A member may never have been made. Each ion has the lowest form that any start reached. Other isomers weren't searched for, and may lie lower. The check that follows covers only the members that are marked as within it. On 36 measured adiabatic electron affinities of transition metals' compounds (mostly oxides and carbonyls, with only two halides), ωB97M-V is off by a mean of 0.20 eV (9.8%), which passes the limit of 12% that was set beforehand, as do its trends."], "members": [{"member": "W(NH2)", "note": "The methods disagree on the spin of W(NH2): the sextet is lower in PBE0-D3(BJ) and r²SCAN-D4, by up to 0.19 eV. The relaxed W(NH2) is taken as the quartet in every method. In r²SCAN-D4 the adiabatic affinity is above the vertical detachment energy, by up to 0.17 eV in electronic energy, which a method's own lowest structures and states couldn't give. These are single points on ωB97X-D3(BJ)'s, so at least one of the two values is poor there.", "ωB97M-V": 0.52, "PBE0-D3(BJ)": 0.61, "r²SCAN-D4": 0.69, "B2GP-PLYP-D3(BJ)": 0.46, "CCSD(T)": 0.59}, {"member": "WCl(NH2)", "note": "The triplet of WCl(NH2) lies too close to its quintet to be sure of its spin.", "ωB97M-V": 1.38, "PBE0-D3(BJ)": 1.05, "r²SCAN-D4": 0.93, "B2GP-PLYP-D3(BJ)": 1.29, "CCSD(T)": 1.35}, {"member": "WCl2(NH2)", "note": "The methods disagree on the spin of WCl2(NH2)⁻: the quintet is lower in PBE0-D3(BJ), by up to 0.06 eV. The relaxed WCl2(NH2)⁻ is taken as the triplet in every method.", "ωB97M-V": 1.03, "PBE0-D3(BJ)": 0.88, "r²SCAN-D4": 0.91, "B2GP-PLYP-D3(BJ)": 1.08, "CCSD(T)": 1.13}, {"member": "WCl3(NH2)", "ωB97M-V": 2.01, "PBE0-D3(BJ)": 1.86, "r²SCAN-D4": 1.78, "B2GP-PLYP-D3(BJ)": 1.85, "CCSD(T)": 2.01}, {"member": "WCl4(NH2)", "ωB97M-V": 3.13, "PBE0-D3(BJ)": 2.86, "r²SCAN-D4": 2.69, "B2GP-PLYP-D3(BJ)": 2.85, "CCSD(T)": 3.02}, {"member": "WCl5(NH2)", "ωB97M-V": 4.04, "PBE0-D3(BJ)": 3.7, "r²SCAN-D4": 3.5, "B2GP-PLYP-D3(BJ)": 3.61, "CCSD(T)": 3.81}], "agreement": {"margin": 0.05, "all methods": {"on_each_member's_sign": {"agree": 6, "disagree": 0}, "on_each_pair's_order": {"agree": 14, "disagree": 0, "too_close_to_tell": 1}}, "PBE0-D3(BJ) against ωB97M-V": {"on_each_member's_sign": {"agree": 6, "disagree": 0}, "on_each_pair's_order": {"agree": 15, "disagree": 0}, "mean_difference": -0.192, "mean_absolute_difference_as_percent_of_the_mean_size": 11.0, "mean_absolute_difference_in_changes_between_members_as_percent_of_their_mean_size": 11.5}, "r²SCAN-D4 against ωB97M-V": {"on_each_member's_sign": {"agree": 6, "disagree": 0}, "on_each_pair's_order": {"agree": 14, "disagree": 0, "too_close_to_tell": 1}, "mean_difference": -0.268, "mean_absolute_difference_as_percent_of_the_mean_size": 16.1, "mean_absolute_difference_in_changes_between_members_as_percent_of_their_mean_size": 19.4}, "B2GP-PLYP-D3(BJ) against ωB97M-V": {"on_each_member's_sign": {"agree": 6, "disagree": 0}, "on_each_pair's_order": {"agree": 15, "disagree": 0}, "mean_difference": -0.162, "mean_absolute_difference_as_percent_of_the_mean_size": 8.8, "mean_absolute_difference_in_changes_between_members_as_percent_of_their_mean_size": 12.8}, "CCSD(T) against ωB97M-V": {"on_each_member's_sign": {"agree": 6, "disagree": 0}, "on_each_pair's_order": {"agree": 15, "disagree": 0}, "mean_difference": -0.0333, "mean_absolute_difference_as_percent_of_the_mean_size": 4.5, "mean_absolute_difference_in_changes_between_members_as_percent_of_their_mean_size": 9.1}}}, {"quantity": "the peak of the total cross section for ionisation by electrons, in Å²", "methods_and_checks": ["The binary-encounter-Bethe (BEB) model, on PySCF's Hartree–Fock orbitals with its threshold moved to DFT's ionisation energy, or on G₀W₀'s levels from ωB97X-D3(BJ). Both have core potentials beyond Ne. On 1 measured peak cross section of a transition metal's compound, BEB on Hartree–Fock's levels is off by 0.30 Å² (2.0%), but that is too few to judge."], "members": [{"member": "W(NH2)", "note": "The methods disagree on the spin of W(NH2): the sextet is lower in PBE0-D3(BJ) and r²SCAN-D4, by up to 0.19 eV. The relaxed W(NH2) is taken as the quartet in every method.", "BEB on Hartree–Fock's levels": 8.6, "BEB on G₀W₀'s levels": 10.7}, {"member": "WCl(NH2)", "note": "The triplet of WCl(NH2) lies too close to its quintet to be sure of its spin.", "BEB on Hartree–Fock's levels": 11.3, "BEB on G₀W₀'s levels": 13.0}, {"member": "WCl2(NH2)", "BEB on Hartree–Fock's levels": 13.5, "BEB on G₀W₀'s levels": 15.7}, {"member": "WCl3(NH2)", "BEB on Hartree–Fock's levels": 15.8, "BEB on G₀W₀'s levels": 18.7}, {"member": "WCl4(NH2)", "BEB on Hartree–Fock's levels": 18.3, "BEB on G₀W₀'s levels": 21.6}, {"member": "WCl5(NH2)", "BEB on Hartree–Fock's levels": 21.1, "BEB on G₀W₀'s levels": 25.1}], "agreement": {"BEB on G₀W₀'s levels against BEB on Hartree–Fock's levels": {"on_each_member's_sign": {"agree": 6, "disagree": 0}, "on_each_pair's_order": {"agree": 15, "disagree": 0}, "mean_difference": 2.7, "mean_absolute_difference_as_percent_of_the_mean_size": 18.3, "mean_absolute_difference_in_changes_between_members_as_percent_of_their_mean_size": 18.4}}}, {"quantity": "the mean static electronic polarisability, in Å³", "methods_and_checks": ["ωB97M-V without its VV10 term, in PySCF, with all electrons in x2c-TZVPPall and diffuse functions. The polarisability is the electronic part alone, from the dipole in small static fields. The check that follows covers only the members that are marked as within it. On 16 measured polarisabilities (of hydrides, halides, three metallocenes and OsO4), ωB97M-V is off by a mean of 0.31 Å³ (3.6%), which passes the limit of 6% that was set beforehand, as do its trends."], "members": [{"member": "W(NH2)", "note": "The methods disagree on the spin of W(NH2): the sextet is lower in PBE0-D3(BJ) and r²SCAN-D4, by up to 0.19 eV. The relaxed W(NH2) is taken as the quartet in every method.", "ωB97M-V": 12.5}, {"member": "WCl(NH2)", "note": "The triplet of WCl(NH2) lies too close to its quintet to be sure of its spin.", "ωB97M-V": 10.7}, {"member": "WCl2(NH2)", "ωB97M-V": 11.9}, {"member": "WCl3(NH2)", "ωB97M-V": 14.3}, {"member": "WCl4(NH2)", "ωB97M-V": 17.3}, {"member": "WCl5(NH2)", "ωB97M-V": 20.4}]}]}